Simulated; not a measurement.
{"formula": "Bi2NiMnO6", "space_group": "C2/c", "property": "Raman spectrum", "method": {"name": "harmonic modes at Γ, from force constants by displacements in r²SCAN+U, and Raman tensors by perturbation theory in PBEsol, with Placzek's formula for a powder's areas at 532 nm and 300 K, off resonance", "program": "The DFT code, with our own scripts for the modes, their symmetries and their areas", "known_error": "In our tests on 11 magnets with a gap, ten of them with a U, half of 62 measured Raman lines were met within 1.2%, and nine in ten within 3.8%."}, "notes": ["Strongest means of largest area. Widths aren't calculated, and a narrow line may stand taller.", "At third order the DFT code takes a magnet only in a GGA without a U, whose gap is usually far too narrow, and the response may then be several times too large. So the lines' areas, the permittivity and any longitudinal frequency are unsettled, and nothing that rests on them counts as a value.", "Only a few kinds of bond are examined in naming a mode's motion, so it may also stretch others.", "The magnetic order has less symmetry than the atoms, and the modes are averaged over its domains, so any splitting that it causes is left out.", "Scattering by magnons is left out.", "The vibrations are calculated without spin–orbit coupling, which can shift them with such heavy atoms.", "The remaining notes are on the crystal's structure and ground state.", "In our tests on oxides, the gap in r²SCAN with a U missed measured ones by 0.5 eV on average, and was about as often too wide as too narrow.", "r²SCAN+U can choose the wrong magnetic order, or give one to a crystal that really has none."], "caution": "Some of these results are doubtful; see the notes after them.", "values": {"lines_allowed_by_symmetry": 27, "strongest_line_cm-1": null, "strongest_line_percent_of_area": null, "strongest_line_efficiency_1e-9_per_cm_per_sr": null, "total_efficiency_1e-9_per_cm_per_sr": null, "lines": [{"frequency_cm-1": 62, "symmetry": "Ag", "area_percent_of_strongest": null, "kinetic_energy_and_motion": "Bi 85%"}, {"frequency_cm-1": 76, "symmetry": "Bg", "area_percent_of_strongest": null, "kinetic_energy_and_motion": "Bi 77%, O 19%"}, {"frequency_cm-1": 98, "symmetry": "Bg", "area_percent_of_strongest": null, "kinetic_energy_and_motion": "Bi 89%"}, {"frequency_cm-1": 102, "symmetry": "Ag", "area_percent_of_strongest": null, "kinetic_energy_and_motion": "Bi 95%"}, {"frequency_cm-1": 103, "symmetry": "Bg", "area_percent_of_strongest": null, "kinetic_energy_and_motion": "Bi 95%"}, {"frequency_cm-1": 107, "symmetry": "Ag", "area_percent_of_strongest": null, "kinetic_energy_and_motion": "Bi 97%"}, {"frequency_cm-1": 144, "symmetry": "Bg", "area_percent_of_strongest": null, "kinetic_energy_and_motion": "O 80%"}, {"frequency_cm-1": 199, "symmetry": "Ag", "area_percent_of_strongest": null, "kinetic_energy_and_motion": "Ni 48%, O 39%"}, {"frequency_cm-1": 221, "symmetry": "Bg", "area_percent_of_strongest": null, "kinetic_energy_and_motion": "Ni 81%"}, {"frequency_cm-1": 230, "symmetry": "Bg", "area_percent_of_strongest": null, "kinetic_energy_and_motion": "Ni 79%"}, {"frequency_cm-1": 231, "symmetry": "Ag", "area_percent_of_strongest": null, "kinetic_energy_and_motion": "O 57%, Ni 39%"}, {"frequency_cm-1": 269, "symmetry": "Bg", "area_percent_of_strongest": null, "kinetic_energy_and_motion": "O 90%"}, {"frequency_cm-1": 279, "symmetry": "Ag", "area_percent_of_strongest": null, "kinetic_energy_and_motion": "O 95%"}, {"frequency_cm-1": 320, "symmetry": "Bg", "area_percent_of_strongest": null, "kinetic_energy_and_motion": "O 90%"}, {"frequency_cm-1": 339, "symmetry": "Ag", "area_percent_of_strongest": null, "kinetic_energy_and_motion": "O 99%"}, {"frequency_cm-1": 357, "symmetry": "Ag", "area_percent_of_strongest": null, "kinetic_energy_and_motion": "O 97%"}, {"frequency_cm-1": 361, "symmetry": "Bg", "area_percent_of_strongest": null, "kinetic_energy_and_motion": "O 99%"}, {"frequency_cm-1": 401, "symmetry": "Ag", "area_percent_of_strongest": null, "kinetic_energy_and_motion": "O 99%"}, {"frequency_cm-1": 417, "symmetry": "Bg", "area_percent_of_strongest": null, "kinetic_energy_and_motion": "O 98%"}, {"frequency_cm-1": 445, "symmetry": "Ag", "area_percent_of_strongest": null, "kinetic_energy_and_motion": "O 100%"}, {"frequency_cm-1": 477, "symmetry": "Bg", "area_percent_of_strongest": null, "kinetic_energy_and_motion": "O 99%; stretches Mn–O"}, {"frequency_cm-1": 484, "symmetry": "Ag", "area_percent_of_strongest": null, "kinetic_energy_and_motion": "O 100%; stretches Mn–O"}, {"frequency_cm-1": 512, "symmetry": "Bg", "area_percent_of_strongest": null, "kinetic_energy_and_motion": "O 97%"}, {"frequency_cm-1": 519, "symmetry": "Ag", "area_percent_of_strongest": null, "kinetic_energy_and_motion": "O 99%; stretches Mn–O"}, {"frequency_cm-1": 536, "symmetry": "Bg", "area_percent_of_strongest": null, "kinetic_energy_and_motion": "O 99%; stretches Mn–O"}, {"frequency_cm-1": 625, "symmetry": "Bg", "area_percent_of_strongest": null, "kinetic_energy_and_motion": "O 98%; stretches Mn–O"}, {"frequency_cm-1": 632, "symmetry": "Ag", "area_percent_of_strongest": null, "kinetic_energy_and_motion": "O 100%; stretches Mn–O"}], "optical_modes_by_where_symmetry_allows_them": {"Raman": "13Ag + 14Bg", "infrared": "15Au + 15Bu"}, "mean_electronic_permittivity_in_PBEsol": null}, "structure": {"cell": {"a": 9.479, "b": 5.432, "c": 9.583, "beta": 107.8}, "sites": [["Bi", "8f", 0.1324, 0.2206, 0.6248], ["Ni", "4e", 0, 0.2379, 0.25], ["Mn", "4c", 0.25, 0.25, 0], ["O", "8f", 0.0912, 0.1938, 0.0819], ["O", "8f", 0.1512, 0.0382, 0.8426], ["O", "8f", 0.1604, 0.4648, 0.3862]], "relaxed_in": "r²SCAN+U (U = 2.4 eV on Ni and 1.7 eV on Mn)", "starting_structure": "a calculated one from the Materials Project"}, "ground_state": {"method": "r²SCAN+U", "program": "dft", "energy_above_hull_meV_per_atom": 15, "magnetic_order": "ferromagnetic"}, "notes_on_the_results": {"notes": ["By the unsettled areas, the line of largest area, at 632 cm⁻¹ and of symmetry Ag, has an efficiency of 16561 × 10⁻⁹ per cm and steradian, and 55% of the area of all the lines. Together, they have 30249 × 10⁻⁹ per cm and steradian.", "In the vibration at 632 cm⁻¹, with the largest move of an atom taken as 0.1 Å, the first-order changes of length include +0.07 to +0.10 Å for Mn–O (1.90 to 1.94 Å long, and changing most at 1.90), −0.09 to −0.07 Å for Ni–O (2.06 to 2.08 Å long) and −0.04 to 0.00 Å for Bi–O (2.24 to 2.62 Å long, and changing most at 2.27).", "For the three strongest lines by the unsettled areas, the sites with at least 15% of the kinetic energy are: O2 (46%), O1 (30%) and O3 (24%) in the Ag line at 632 cm⁻¹; O3 (55%), O2 (27%) and O1 (17%) in the Bg line at 477 cm⁻¹; O1 (60%) and O3 (30%) in the Ag line at 484 cm⁻¹. An element's sites are numbered in the structure's order.", "With a least direct gap of only 0.71 eV in PBEsol, the Raman strengths are rough, and in our test a gap of 1.2 eV gave ZnO the wrong strongest line. They grow fast as a gap narrows, so any error in the gap shows in them, and a laser of 2.33 eV that is near the real gap, or above it, gives other strengths, by resonance.", "A separate calculation of its harmonic spectrum, by frozen waves, found no imaginary mode at its own wavevectors.", "The remaining notes are on the crystal's structure and ground state.", "The crystal's relaxation began in space group C2 with 20 atoms in the primitive cell, and ended within 0.03 Å of the higher symmetry of space group C2/c.", "The gap depends on the magnetic order: on the k-points of the final runs in r²SCAN+U, an order with opposed spins at +13.3 meV per Ni or Mn atom has a gap about 0.3 eV wider than the given order's."]}, "run_times": {"this_property": ["r²SCAN+U finite-difference Γ-point phonons with their ground state (20 atoms, 96 k-points, spin-polarised): 39 min on 16 vCPUs (AMD EPYC).", "PBEsol single point, 2 runs (20 atoms, 48 k-points, spin-polarised): 33 to 40 s each on 4 vCPUs (Intel Xeon).", "PBEsol single point (20 atoms, 192 k-points, spin-polarised): 42 s on 16 vCPUs (Intel Xeon).", "PBEsol DFPT Raman tensors and χ⁽²⁾ with their ground state (20 atoms, 75 k-points, 600-point k-mesh for the field's response in a reduced basis, spin-polarised): 2.8 h on 32 vCPUs (Intel Xeon).", "PBEsol single point with band energies, 3 runs (20 atoms, 192 k-points, spin-polarised): from 33 s (bands at 23 k-points) to 67 s (bands at 11 k-points) on 16 vCPUs, summing to 2.4 min.", "Together these used 101 vCPU-hours."]}}